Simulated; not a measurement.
{"formula": "La2ZnRuO6", "space_group": "R-3", "property": "magnetocrystalline anisotropy and orbital moments", "method": {"name": "r²SCAN with spin–orbit coupling", "program": "dft", "known_error": "Our tests hardly cover such a crystal, and so don't give its error."}, "notes": ["With 4d and 5d ions we have set three insulators against measurements, whose sizes are uncertain by a factor of two or three. For SrRu₂O₆ and NaOsO₃ r²SCAN gave the measured easy axis, but a smaller size, by up to about five times, or fifteen with canting left out. For (NH₄)₂ReF₆, with rubidium standing in for its ammonium, it gave about twice the size that a powder's susceptibility suggests, and the other sign.", "The finest k-mesh has 432 points, with a smearing of 0.05 eV.", "The anisotropy is for 0 K, and includes the dipolar energy.", "The remaining notes are on the crystal's structure and ground state.", "r²SCAN can choose the wrong magnetic order, or give one to a crystal that really has none."], "caution": "Some of these results are doubtful; see the notes after them.", "values": {"anisotropy_constant_MJ_per_m3": -5.15, "anisotropy_energy_meV_per_magnetic_atom": -4.0, "easy_plane_at_right_angles_to": "c", "direction_is_clear_of_the_known_error": null, "spin_magnetisation_T": 0.19}, "structure": {"cell": {"a": 5.707, "c": 13.172}, "sites": [["La", "6c", 0, 0, 0.2519], ["Zn", "3a", 0, 0, 0], ["Ru", "3b", 0, 0, 0.5], ["O", "18f", 0.0057, 0.4224, 0.2482]], "relaxed_in": "r²SCAN", "starting_structure": "a calculated one from the Alexandria database"}, "ground_state": {"method": "r²SCAN", "program": "dft", "energy_above_hull_meV_per_atom": 11, "magnetic_order": "ferromagnetic"}, "notes_on_the_results": {"notes": ["These values may be far off, even in sign, since it is an insulator whose Ru has 3 of one spin's d orbitals, and 1 of the other's, over 80% full. In a 4d or 5d ion with four d electrons, spin–orbit coupling may really cancel the moment.", "The anisotropy is from self-consistent runs with spin–orbit coupling, since second variation fails for it. In r²SCAN, without the coupling, the spin moments within atomic spheres are Ru 1.15, O 0.07 μB. Without spin–orbit coupling, and on a rough k-mesh, the gap is about 0.5 eV. With the coupling, the narrowest in the self-consistent runs is 0.44 eV.", "The spins come out lying in the plane at right angles to c. Along c they cost 3.98 meV per magnetic atom more, so K = −5.15 MJ/m³.", "No orbital moments are given, since they come from second variation, which fails for this crystal.", "The anisotropy field 2|K|/M would be 68.8 T, but no field, magnetic hardness or energy product is given as a value where μ₀M is under 0.2 T.", "The remaining notes are on the crystal's structure and ground state.", "Without a U, the gap in r²SCAN of a compound with moments on an open d shell can be several times too narrow.", "The ground state leaves out spin–orbit coupling, which is strong on Ru, and can change or remove the moments, and with them the order and any gap."]}, "run_times": {"this_property": ["r²SCAN single point with force-theorem magnetic anisotropy, stopped by an error (10 atoms, 5×5×5 k-mesh, spin-polarised): 13 s on 16 vCPUs (AMD EPYC).", "r²SCAN single point (10 atoms, 5×5×5 k-mesh, spin-polarised): 16 s on 4 vCPUs (AMD EPYC).", "pymatgen, Ewald sums of magnetic dipoles: 1 s on 4 vCPUs (AMD EPYC).", "r²SCAN+SOC single point, 4 runs (10 atoms): from 22 s (5×5×5 k-mesh) to 2.4 min (432 k-points) on 16 vCPUs (AMD EPYC), summing to 4.7 min.", "Together these used 80 vCPU-minutes."]}}